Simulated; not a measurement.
{"title": "On amorphous Al₂O₃ with 7.2 F per nm², one Al atom takes 1 H in exchange for the surface's halide", "sort": "ligand exchange", "process": "A model of a step in thermal atomic layer etching. Materials and reagents are varied systematically, so this pair needn't be a known or workable etch.", "surface": "amorphous Al₂O₃ with 7.2 F per nm². The reacting atom is one of the top Al atoms, chosen for its bonds to F. It starts with 2 O and 2 F as neighbours, of which 1 F is terminal.", "notation": "Each energy is that of its equation's right side less the left, so it's negative where energy is released. What isn't in square brackets is a gas.", "series": [{"series": "On fluorides and fluorinated surfaces, a metal atom takes 1 H in exchange for the surface's halide", "what_changes": "the surface", "here": "amorphous Al₂O₃ with 7.2 F per nm²"}, {"series": "On surfaces of Al₂O₃ that end in a halide, a metal atom takes 1 H in exchange for the surface's halide", "what_changes": "the face or the site", "here": "amorphous Al₂O₃ with 7.2 F per nm²"}, {"series": "On amorphous Al₂O₃ with 7.2 F per nm², one Al atom takes 1 of an anionic ligand in exchange for the surface's halide", "what_changes": "the ligand", "here": "H"}, {"series": "On amorphous Al₂O₃ with 7.2 F per nm², one Al atom takes one H after another", "what_changes": "their number", "here": 1}], "method": {"slab": "The slab was cut from a glass that the learned potential PET-MAD-S 1.6 quenched from the melt, and that r²SCAN+rVV10 relaxed to zero stress. Its lower part is held, and carries three split water molecules. That potential placed the water, and annealed the slab, and r²SCAN+rVV10 then chose among several forms. The top's F atoms took the places of the hydroxyls from four split water molecules. A search with that potential then led to a lower form of its top, which DFT confirmed and relaxed. For this record DFT relaxed all but the 52 held atoms of the slab's 103 (Al₃₆H₆O₅₃F₈), in a periodic cell of 10.36 by 10.70 Å at 90° (1.11 nm²) that is 30 Å high.", "dft": "Plane-wave PAW DFT in our DFT code, with a cutoff of 570 eV (around which the plane waves fade out), the Γ point alone, Gaussian smearing of 0.02 eV and a dipole correction. Each gas is one molecule in a box, at the same cutoff. Structures were converged on r²SCAN+rVV10's own forces, to 0.03 eV/Å unless a doubt says otherwise, by our optimiser, in which a learned potential only chooses the next point. Each energy is then a single point with a search for lower electronic states, magnetic ones included. The values in HSE06-D3(BJ), rev-vdW-DF2, RPBE and ωB97M-V are such single points on r²SCAN+rVV10's structures, and not those methods' own minima or saddles. RPBE has no dispersion term, so can put a state that dispersion binds, as it does a large adsorbed molecule, far too high.", "search": "Each changed surface was searched with the potential PET-MAD-S 1.6, learned from r²SCAN without spin, with D3(BJ) added, in 144 to 576 relaxations from random starts, short hot dynamics, ligands placed anew and hops of anions. Only forms in which every ligand is whole and bonded to the reacting atom, and no other metal atom has moved by over 1.6 Å, were counted. Those counts include a deeper search, from new starts and with more moves of anions, for the surface without its Al atom and 3 F. Molecules' shapes and spins were searched with the learned potential OrbMol-v2. DFT relaxed the lowest one or few of each, and its own lowest is given. A lower form may exist."}, "known_errors": ["This sort missed our check against the temperatures at which chlorosilanes and TiCl₄ begin to etch fluoride powders, which tests only an order. Over 17 cases, the energy of an atom's whole removal from one flat face in r²SCAN+rVV10 put 28 of 38 like pairs (74%) in the measured order, where the mark was 75% and chance gives 50%. Those cases rest on seven slabs, and no other ligand or sort of surface was tested.", "A search with twice the effort and another seed led DFT to a form of one of the changed surfaces over 0.1 eV lower in 11 of 46 repeated cases (by up to 1.33 eV). Those repeats were made without any deeper search. On halides, slabs with 1.5 to 2.1 times the atoms changed 12 cases' energies by 0.076 eV on average (2.1% of their mean size), and by at most 0.22. VASP, on the same structures and where it found the same total moments, changed 26 cases' energies by 0.035 eV on average (1.3% of their mean size), and by at most 0.18. A finer k-mesh changed 24 cases' energies by 0.007 eV on average (0.2% of their mean size), and by at most 0.08.", "With two or more ligands on the atom, one search alone can miss a far lower form. ", "Molecules and crystals passed our check of the changes between like cases, against measured or tabulated enthalpies, which include the vibrations that these energies lack. r²SCAN+rVV10's mean errors, with their shares of the enthalpies' mean size, were 0.17 eV (5%) for 19 sublimations of halides, 0.10 eV (9%) for 13 gaseous dimers and adducts, 0.31 eV (33%) for 9 gas reactions that each exchange two to four F for Cl (half of it from InF₃ alone) and 0.33 eV (35%) for 4 reactions that form gaseous acetylacetonates. In the first two groups its values mostly lie above the enthalpies. On r²SCAN+rVV10's structures the four shares were 4, 8, 50 and 52% in HSE06-D3(BJ); 11, 10, 39 and 46% in rev-vdW-DF2; 43, 42, 41 and 53% in RPBE; 4, 5, 35 and 24% in ωB97M-V.", "Energies are electronic ones, extrapolated to no smearing, with no zero-point, thermal or entropy terms and no spin–orbit coupling. They hold for this slab and coverage, and the slab's size wasn't varied for this case.", "These are differences between minima. No barrier was calculated, nor any decomposition of the ligands, and each gas is the one written molecule, though some would condense or form larger ones."], "doubts": ["This is one patch of 1.1 nm² of one glass, whose sites differ from each other and from other patches'."], "values": [{"quantity": "energy to take up the last ligand from its acid", "definition": "[the starting surface] + H₂ → [the surface with 1 H on its Al atom and 1 F fewer] + HF", "eV": {"r²SCAN+rVV10": 1.81, "HSE06-D3(BJ)": 1.63, "rev-vdW-DF2": 1.68, "RPBE": 1.57, "ωB97M-V": 1.7}, "agreement": "The 4 methods with dispersion agree on the sign, and span 0.18 eV, or 10% of r²SCAN+rVV10's value. RPBE, without dispersion, has the same sign as r²SCAN+rVV10."}, {"quantity": "energy for the atom to leave with its ligands", "definition": "[the surface with 1 H on its Al atom and 1 F fewer] → [the surface without its Al atom and 3 F] + AlHF₂", "eV": {"r²SCAN+rVV10": 3.13, "HSE06-D3(BJ)": 3.03, "rev-vdW-DF2": 2.59, "RPBE": 1.61, "ωB97M-V": 2.97}, "agreement": "The 4 methods with dispersion agree on the sign, and span 0.54 eV, or 17% of r²SCAN+rVV10's value. RPBE, without dispersion, has the same sign as r²SCAN+rVV10."}, {"quantity": "energy for the atom to leave as its plain halide", "definition": "[the starting surface] → [the surface without its Al atom and 3 F] + AlF₃", "eV": {"r²SCAN+rVV10": 3.32, "HSE06-D3(BJ)": 3.21, "rev-vdW-DF2": 2.76, "RPBE": 1.75, "ωB97M-V": 3.16}, "agreement": "The 4 methods with dispersion agree on the sign, and span 0.56 eV, or 17% of r²SCAN+rVV10's value. RPBE, without dispersion, has the same sign as r²SCAN+rVV10."}, {"quantity": "energy of the whole removal from this site", "definition": "[the starting surface] + H₂ → [the surface without its Al atom and 3 F] + AlHF₂ + HF", "eV": {"r²SCAN+rVV10": 4.95, "HSE06-D3(BJ)": 4.66, "rev-vdW-DF2": 4.28, "RPBE": 3.18, "ωB97M-V": 4.67}, "agreement": "The 4 methods with dispersion agree on the sign, and span 0.67 eV, or 14% of r²SCAN+rVV10's value. RPBE, without dispersion, has the same sign as r²SCAN+rVV10."}, {"quantity": "dimerisation energy of the product", "definition": "2 AlHF₂ → (AlHF₂)₂", "eV": {"r²SCAN+rVV10": -2.13, "HSE06-D3(BJ)": -1.97, "rev-vdW-DF2": -1.81, "RPBE": -1.52, "ωB97M-V": -2.0}, "agreement": "The 4 methods with dispersion agree on the sign, and span 0.32 eV, or 15% of r²SCAN+rVV10's value. RPBE, without dispersion, has the same sign as r²SCAN+rVV10."}, {"quantity": "energy to take up the last ligand from another reagent", "definition": "[the starting surface] + SiH₄ → [the surface with 1 H on its Al atom and 1 F fewer] + SiH₃F", "eV": {"r²SCAN+rVV10": 0.66, "HSE06-D3(BJ)": 0.63, "rev-vdW-DF2": 0.58, "RPBE": 0.6, "ωB97M-V": 0.6}, "agreement": "The 4 methods with dispersion agree on the sign, and span 0.08 eV, or 12% of r²SCAN+rVV10's value. RPBE, without dispersion, has the same sign as r²SCAN+rVV10."}, {"quantity": "energy of the whole removal from this site by that reagent", "definition": "[the starting surface] + SiH₄ → [the surface without its Al atom and 3 F] + AlHF₂ + SiH₃F", "eV": {"r²SCAN+rVV10": 3.79, "HSE06-D3(BJ)": 3.66, "rev-vdW-DF2": 3.18, "RPBE": 2.21, "ωB97M-V": 3.56}, "agreement": "The 4 methods with dispersion agree on the sign, and span 0.61 eV, or 16% of r²SCAN+rVV10's value. RPBE, without dispersion, has the same sign as r²SCAN+rVV10."}], "states": {"about": "All of these are r²SCAN+rVV10's, unless a key names another method. An atom's number is its place in the cell, and a bonded neighbour is any atom within about 1.3 times the sum of the covalent radii. A slab's gap and edges are those of the whole thin slab at its k-points, surface states and underside included, so they aren't the material's own. Where a molecule has no bound empty level, its LUMO is a state of its box. The dipole is the whole cell's, and is positive where its positive end is on top. Numbers differ from state to state. Positions are those of the reacting atom, its ligands and their bonded neighbours, or of the atoms around a vacancy, with the vacuum along +z.", "each": [{"state": "the starting surface", "formula": "Al₃₆H₆O₅₃F₈", "bonded_neighbours_Å": {"Al84": "F101 1.64, F100 1.75, O86 1.78, O87 1.80"}, "bonds_that_tie_it_to_the_surface_Å": {"Al84": [1.75, 1.78, 1.8]}, "bader_charges_e": {"Al84": 2.6}, "gap_eV": {"r²SCAN+rVV10": 4.63, "HSE06-D3(BJ)": 5.66}, "band_edges_from_the_vacuum_eV": {"r²SCAN+rVV10": {"highest_filled": -8.27, "lowest_empty": -3.63}, "HSE06-D3(BJ)": {"highest_filled": -9.13, "lowest_empty": -3.47}}, "dipole_e_Å": -1.2, "positions_Å": "Al84 7.92 0.13 15.73; O86 7.71 1.89 15.75; O87 6.61 -0.63 14.77; F100 9.49 0.29 14.96; F101 8.12 -0.68 17.14"}, {"state": "the surface with 1 H on its Al atom and 1 F fewer", "formula": "Al₃₆H₇O₅₃F₇", "other_starts_relaxed_by_dft_lie_higher_by_eV": [0.13, 0.33, 0.33], "bonded_neighbours_Å": {"Al84": "H103 1.56, F100 1.77, O86 1.79, O87 1.82"}, "bonds_that_tie_it_to_the_surface_Å": {"Al84": [1.77, 1.79, 1.82]}, "ligands'_bonds_to_metal_atoms_Å": ["H: H103–Al84 1.56"], "rise_from_its_starting_place_Å": 0.05, "bader_charges_e": {"Al84": 2.5, "H103": -0.73}, "gap_eV": {"r²SCAN+rVV10": 4.64, "HSE06-D3(BJ)": 5.67}, "band_edges_from_the_vacuum_eV": {"r²SCAN+rVV10": {"highest_filled": -8.01, "lowest_empty": -3.37}, "HSE06-D3(BJ)": {"highest_filled": -8.86, "lowest_empty": -3.19}}, "dipole_e_Å": -1.05, "positions_Å": "Al84 7.92 0.12 15.79; O86 7.69 1.90 15.74; O87 6.61 -0.64 14.77; F100 9.48 0.30 14.97; H103 8.10 -0.62 17.15"}, {"state": "H₂", "formula": "H₂", "bonded_neighbours_Å": {"H1": "H2 0.74"}, "bader_charges_e": {"H1": 0.0, "H2": 0.0}}, {"state": "HF", "formula": "HF", "bonded_neighbours_Å": {"H1": "F2 0.92"}, "bader_charges_e": {"H1": 0.72, "F2": -0.72}}, {"state": "the surface without its Al atom and 3 F", "formula": "Al₃₅H₆O₅₃F₅", "other_starts_relaxed_by_dft_lie_higher_by_eV": [0.28, 0.71], "bonded_neighbours_Å": {"O84": "Al82 1.69, Al75 1.70", "Al82": "O74 1.68, O84 1.69, O53 1.78, O85 1.92", "Al72": "O74 1.68, O78 1.76, O70 1.80, O59 1.88", "O85": "Al60 1.76, Al51 1.79, Al82 1.92", "Al63": "O77 1.72, O52 1.79, O66 1.80, O48 1.81", "Al60": "O67 1.76, O85 1.76, O47 1.77, O48 1.79", "Al62": "O80 1.75, O67 1.79, O53 1.79, O69 1.83", "Al51": "O85 1.79, O38 1.80, O64 1.82, O59 1.85"}, "gap_eV": {"r²SCAN+rVV10": 4.07, "HSE06-D3(BJ)": 5.1}, "dipole_e_Å": -1.22, "positions_Å": "Al51 5.98 -0.50 11.75; Al60 8.16 1.92 12.06; Al62 6.11 3.45 13.72; Al63 11.06 1.40 13.57; Al72 7.09 -2.19 13.90; Al82 6.81 0.66 14.44; O84 8.17 1.27 15.23; O85 7.17 0.56 12.56"}, {"state": "AlHF₂", "formula": "AlHF₂", "bonded_neighbours_Å": {"Al1": "H2 1.56, F4 1.64, F3 1.64"}, "bader_charges_e": {"Al1": 2.47, "H2": -0.71, "F3": -0.88, "F4": -0.88}, "homo_lumo_gap_eV": {"r²SCAN+rVV10": 7.74, "HSE06-D3(BJ)": 8.41}, "positions_Å": "Al1 7.79 8.23 8.02; H2 7.16 8.64 9.38; F3 8.86 6.99 7.92; F4 7.42 9.01 6.63"}, {"state": "AlF₃", "formula": "AlF₃", "bonded_neighbours_Å": {"Al1": "F4 1.63, F3 1.63, F2 1.63"}, "bader_charges_e": {"Al1": 2.6, "F4": -0.87}}, {"state": "(AlHF₂)₂", "formula": "Al₂H₂F₄", "bonded_neighbours_Å": {"Al1": "H2 1.55, F3 1.64, F4 1.81, F8 1.81", "Al5": "H6 1.55, F7 1.64, F4 1.81, F8 1.81"}, "bader_charges_e": {"Al1": 2.51, "Al5": 2.51, "H6": -0.73, "F8": -0.91}}, {"state": "SiH₄", "formula": "SiH₄", "bonded_neighbours_Å": {"Si1": "H2 1.48, H4 1.48, H3 1.48, H5 1.48"}, "bader_charges_e": {"Si1": 2.77, "H5": -0.69}}, {"state": "SiH₃F", "formula": "SiH₃F", "bonded_neighbours_Å": {"Si1": "H3 1.48, H2 1.48, H4 1.48, F5 1.60"}, "bader_charges_e": {"Si1": 2.96, "H4": -0.7, "F5": -0.87}}]}, "run_times": ["r²SCAN+rVV10 relaxation in our DFT code, with the learned potential PET-MAD choosing the steps, 11 runs (99 to 103 atoms): 34 to 123 s each on 16 vCPUs (AMD EPYC, Intel Xeon, Intel Xeon 6975P-C).", "r²SCAN+rVV10 single point in our DFT code, with a search for lower electronic states, 11 runs (99 to 103 atoms): 38 to 90 s each on 16 vCPUs (AMD EPYC, Intel Xeon).", "search for low forms with the learned potential PET-MAD and D3(BJ), 5 runs (99 to 103 atoms): 1,504 to 3,803 s each on 16 vCPUs (AMD EPYC).", "search for low forms with the learned potential PET-MAD and D3(BJ) (103 atoms): 2,153 s on 32 vCPUs (Intel Xeon).", "rev-vdW-DF2 single point in our DFT code, with a search for lower electronic states, 4 runs (99 to 103 atoms): 43 to 75 s each on 16 vCPUs (AMD EPYC, Intel Xeon).", "RPBE single point in our DFT code, with a search for lower electronic states, 4 runs (99 to 103 atoms): 21 to 69 s each on 16 vCPUs (AMD EPYC, Intel Xeon).", "HSE06-D3(BJ) single point in our DFT code, with a search for lower electronic states, 2 runs (99 to 103 atoms): 13 to 14 s each on one H200.", "ωB97M-V single point in our DFT code, with a search for lower electronic states, 2 runs (99 to 103 atoms): 22 to 26 s each on one H200.", "HSE06-D3(BJ) single point in our DFT code, with a search for lower electronic states, 2 runs (99 to 103 atoms): 328 to 410 s each on 16 vCPUs (Intel Xeon).", "ωB97M-V single point in our DFT code, with a search for lower electronic states, 2 runs (99 to 103 atoms): 531 to 722 s each on 16 vCPUs (Intel Xeon).", "search for a molecule's low forms with the learned potential OrbMol-v2, 7 runs (2 to 7 atoms): 13 to 25 s each on 8 vCPUs (AMD EPYC).", "r²SCAN+rVV10 relaxation of a molecule in our DFT code, with the learned potential OrbMol-v2 choosing the steps, 7 runs (2 to 8 atoms): 10 to 87 s each on 16 vCPUs (AMD EPYC, Intel Xeon).", "r²SCAN+rVV10 single point of a molecule in our DFT code, with a search for lower electronic states, 7 runs (2 to 8 atoms): 29 to 86 s each on 8 vCPUs (AMD EPYC, Intel Xeon).", "rev-vdW-DF2 single point of a molecule in our DFT code, with a search for lower electronic states, 7 runs (2 to 8 atoms): 16 to 55 s each on 8 vCPUs (AMD EPYC, Intel Xeon).", "RPBE single point of a molecule in our DFT code, with a search for lower electronic states, 7 runs (2 to 8 atoms): 8 to 28 s each on 8 vCPUs (AMD EPYC, Intel Xeon).", "HSE06-D3(BJ) single point of a molecule in our DFT code, with a search for lower electronic states, 6 runs (2 to 5 atoms): 19 to 44 s each on 8 vCPUs (AMD EPYC, Intel Xeon).", "ωB97M-V single point of a molecule in our DFT code, with a search for lower electronic states, 6 runs (2 to 5 atoms): 63 to 215 s each on 8 vCPUs (AMD EPYC, Intel Xeon).", "HSE06-D3(BJ) single point of a molecule in our DFT code, with a search for lower electronic states (8 atoms): 63 s on 16 vCPUs (Intel Xeon).", "ωB97M-V single point of a molecule in our DFT code, with a search for lower electronic states (8 atoms): 120 s on 16 vCPUs (AMD EPYC)."]}